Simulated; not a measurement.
{"formula": "AcScGeO5", "space_group": "C2/c", "property": "orbital make-up of the electronic states", "method": {"name": "r²SCAN, with Löwdin's projections of the states", "program": "our DFT code", "known_error": "In our tests on 61 crystals, our DFT code and VASP agreed within 0.05 eV on a centre and 1 point on a share nine times in ten, but another choice of orbitals often changes a share by 10 to 60% of itself, and typically moves a centre by 0.1 eV, or by 0.3 for an early metal's d and 0.7 for a metal's p."}, "notes": ["Our DFT code projects the states on free atoms' orbitals, made orthogonal by Löwdin's method, and our own script averages over energy, so counts and shares are approximate.", "A shell's centre is the mean energy of the middle 80% of its filled states, over all its element's atoms, and its marks are the means around their 10% and 90% points. Its count includes its share of the bonds, so a formally empty shell has one too.", "What a shell has below the lowest energy that is counted, as in the 2s bands of N, O and F, is left out, so its count can be short.", "Energies are from the valence-band top, and states are counted down to −12 eV, or −17 for Ge 4s. A shell may have gaps between its marks, so its centre is a mean and needn't be a level. Weight in a distant band can pull a mark far out, and the centre too.", "The shares of the highest filled and the lowest empty state are means over any states that are degenerate with them. Those within 0.3 eV can differ, since a flatter band nearby can outweigh that state.", "The d shells of Sc and Ac are wide enough to take in part of the neighbours' states, so their weight in the filled states can be too high.", "The f shell of Ac is empty in the free atom, so its count is mixed in from other states, and its weight in the filled states depends much on the projection.", "The values leave out spin–orbit coupling.", "The remaining notes are on the crystal's structure and ground state.", "The gap in r²SCAN is typically 20 to 30% too narrow, by our tests."], "caution": "Some of these results are doubtful; see the notes after them.", "structure": {"cell": {"a": 6.94, "b": 9.473, "c": 7.313, "beta": 110.94}, "sites": [["Sc", "4a", 0, 0, 0], ["Ac", "4e", 0, 0.3306, 0.25], ["Ge", "4e", 0, 0.6823, 0.25], ["O", "4e", 0, 0.0804, 0.25], ["O", "8f", 0.1075, 0.2105, 0.6139], ["O", "8f", 0.1758, 0.43, 0.9235]], "relaxed_in": "r²SCAN", "starting_structure": "a calculated one from the Alexandria database"}, "values": {"filled_shells": {"Sc 3d": {"electrons_per_atom": 1.2, "centre_eV": -2.13, "lower_mark_eV": -4.4, "upper_mark_eV": -0.6}, "Ac 6d": {"electrons_per_atom": 1.0, "centre_eV": -2.51, "lower_mark_eV": -4.5, "upper_mark_eV": -0.9}, "Ac 5f": {"electrons_per_atom": 0.4, "centre_eV": -1.96, "lower_mark_eV": -4.9, "upper_mark_eV": -0.4}, "Ge 4s": {"electrons_per_atom": 0.5, "centre_eV": -6.72, "lower_mark_eV": -6.9, "upper_mark_eV": -6.3}, "Ge 4p": {"electrons_per_atom": 1.0, "centre_eV": -3.92, "lower_mark_eV": -4.4, "upper_mark_eV": -2.8}, "O 2p": {"electrons_per_atom": 4.9, "centre_eV": -2.0, "lower_mark_eV": -4.5, "upper_mark_eV": -0.4}}, "shares_within_0.3_eV_of_the_valence_band_top_percent": {"O 2p": 91, "Sc 3d": 2, "Ac 5f": 2, "Ac 6d": 1, "the rest": 4}, "shares_within_0.3_eV_of_the_conduction_band_bottom_percent": {"Sc 3d": 20, "Ge 4s": 17, "O 2p": 9, "Ac 6d": 2, "the rest": 51}, "shares_of_the_highest_filled_state_percent": {"O 2p": 94, "Ac 5f": 2, "Ac 6d": 1, "the rest": 3}, "shares_of_the_lowest_empty_state_percent": {"Ge 4s": 17, "Sc 3d": 17, "O 2p": 7, "Ac 6d": 2, "the rest": 57}}, "ground_state": {"method": "r²SCAN", "program": "our DFT code", "energy_above_hull_meV_per_atom": 14, "magnetic_order": "none"}, "notes_on_the_results": {"notes": ["The rest of the states lies in shells that aren't named, such as most elements' outer s, or in no orbital, as between the atoms. At the conduction-band bottom it is so large that the named shells are a poor description. Most metals' empty p shells aren't projected on, so their neighbours' counts and shares take in part of that weight."]}, "run_times": {"this_property": ["Our DFT code, r²SCAN single point with density of states (16 atoms, 100 k-points, 968-point k-mesh for the density of states): 50 s on 16 vCPUs (Intel Xeon)."]}}